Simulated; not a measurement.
{"formula": "Li4BaAg2", "space_group": "P4_2/mnm", "property": "relaxed structure and formation energy", "method": {"name": "r²SCAN", "program": "dft", "known_error": "On alloys and other crystals with few anions or none in our tests, it missed measured formation enthalpies by 0.05 eV per atom and volumes by 1.5% on average. Its competing phases and elements may have used any of our builds. Put on one zero, their energies agreed within 0.13 meV per atom in nine of ten, but about one magnetic run in fifty ended in another state."}, "notes": ["A learned potential took the relaxation's first steps, and DFT finished it. No distortion of lower symmetry was looked for, except any that an order of spins or orbitals brings, so the crystal may be unstable against one.", "The hull is built from a list of measured and predicted phases of these elements, in the same method. Most of those were relaxed by a learned potential and then loosely by DFT, which in a few left the potential's cell as it was.", "In our tests the cohesive energies of 22 transition metals missed by 0.4 eV per atom on average, and a compound carries its elements' errors in proportion.", "The states at the Fermi level are averaged over about 0.1 eV.", "The formation energy is relative to bcc Li, bcc Ba and fcc Ag.", "Our list of phases has no other structure of this formula, so none was compared."], "values": {"formation_energy_eV_per_atom": -0.135, "energy_above_hull_meV_per_atom": 8, "cohesive_energy_eV_per_atom": 2.15, "band_gap_eV": 0.0, "states_at_fermi_level_per_eV_per_atom": 0.56, "unenhanced_sommerfeld_coefficient_mJ_per_K2_per_mol_of_atoms": 1.33, "density_g_per_cm3": 3.85, "volume_Å3_per_atom": 23.44, "magnetic_order": "none", "dimensions_of_bonding": 3, "is_polar": false, "nearest_neighbours_Å": {"Li–Ag": 2.84, "Ba–Ag": 3.34}, "neighbours": {"Li": "3 Ag (2 at 2.84 and 1 at 2.88 Å), 6 Li (1 at 2.97, 1 at 3.09 and 4 at 3.11 Å) and 3 Ba (1 at 3.67 and 2 at 3.84 Å) [1 more Ag at 3.78 Å]", "Ba": "6 Ag (2 at 3.34 and 4 at 3.50 Å) and 12 Li (4 at 3.67 and 8 at 3.84 Å)", "Ag": "6 Li (4 at 2.84 and 2 at 2.88 Å) and 3 Ba (1 at 3.34 and 2 at 3.50 Å)"}, "lowest_mixture_of_other_formulas": [{"formula": "Li15Ag4", "space_group": "I-43d", "share_of_atoms": 0.679, "formation_energy_eV_per_atom": -0.098, "structure_is_by_analogy": true}, {"formula": "BaAg", "space_group": "Pnma", "share_of_atoms": 0.286, "formation_energy_eV_per_atom": -0.267, "structure_is_from": "the Materials Project"}, {"formula": "Li", "share_of_atoms": 0.036}], "energy_above_that_mixture_meV_per_atom": 8}, "structure": {"cell": {"a": 8.468, "c": 4.575}, "sites": [["Li", "8i", 0.1486, 0.5932, 0], ["Ba", "2a", 0, 0, 0], ["Ag", "4f", 0.2791, 0.2791, 0]], "relaxed_in": "r²SCAN", "before_relaxation": {"source": "a calculated one from the Alexandria database", "space_group": "P4_2/mnm", "cell": {"a": 8.561, "c": 4.514}, "sites": [["Li", "8i", 0.1514, 0.5904, 0], ["Ba", "2a", 0, 0, 0], ["Ag", "4f", 0.2787, 0.2787, 0]]}}, "notes_on_the_results": {"notes": ["The relaxed crystal is itself among the listed phases, one from Alexandria.", "No moments survive from a start with parallel spins."]}, "run_times": {"relaxation_and_ground_state": ["The learned potential PET-MAD, first guess at the structure, which DFT may not use (14 atoms): 10 s on 4 vCPUs (AMD EPYC).", "r²SCAN single point, 4 runs (14 atoms): from 6 s (90 k-points, light settings) to 11 s (252 k-points) on 4 vCPUs (AMD EPYC), summing to 37 s.", "r²SCAN relaxation (14 atoms, 108 k-points, 5 steps): 5 s on 16 vCPUs (AMD EPYC).", "r²SCAN single point with band energies (14 atoms, 160 k-points, bands at 98 k-points): 11 s on 16 vCPUs (AMD EPYC).", "Together these used 7.4 vCPU-minutes."]}}